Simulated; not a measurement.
{"subject": "a clean grain boundary", "material": "Mo (bcc)", "boundary": "Σ97 (978)[11-2] symmetric tilt boundary", "method": "Plane-wave PAW DFT in our DFT code, at 0 K, without vibrations or spin–orbit coupling. The cell is a periodic bicrystal of 112 atoms, with two equivalent boundaries about 13 Å apart. r²SCAN relaxed its atoms (to 0.01 eV/Å, from a shaken start in place of the program's test for saddles) and its third vector, with the other two held at r²SCAN's bulk lattice. The boundary's energy is the bicrystal's excess over the perfect crystal, on the same k-points in the plane. The work of separation is the energy to part one boundary into two faces in the same repeat, so it has no plastic work and no larger reconstruction. The faces are as the cut leaves them, and may keep part of the boundary. r²SCAN relaxed the faces on a coarser mesh, and their energy is on the bicrystal's. The values in PBEsol and RPBE are single points on r²SCAN's structures, scaled evenly to each method's own bulk volume. The bicrystal's mesh has 50 k-points, a Gaussian smearing of 0.15 eV is extrapolated to none, and the smooth cutoff's middle is 450 eV in r²SCAN, 450 eV in PBEsol and 450 eV in RPBE. The search for lower electronic states was on for these energies.", "search": "Potentials only proposed the structures. 1,326 trials, many with annealing, varied the grains' slide and the boundary's number of atoms, in repeats of up to 2 coincidence cells. Most ran on the learned potential NEP89, and the learned potential PET-MAD ranked the best. The first two searches, which were independent, ended on the same energy. r²SCAN relaxed 4 candidates, and this is the lowest that ended soundly, or the simplest within 0.003 J/m² plus 0.7% of it. The cut is the weakest that the potential found among 102 flat and wavy ones, with the two weakest compared in r²SCAN.", "lab_check": "This sort missed its lab check, of clean boundaries in metals. The median of three of our higher-energy boundaries stood for a polycrystal. The energies were measured hot, and ours are at 0 K. Works of separation are unchecked.", "our_tests": "These are of samples from all our crystals. Of 62 boundaries searched again, about three times as long and from other seeds, 4 fell by 3 to 5% in energy and no other by over 1%. In 30, grains 1.7 times as thick changed the energy by 1.3% on average (at most 6.5%), and the excess volume by 0.03 Å (10% of its mean). Relaxing 13 again, with no symmetry and the program's own tolerances and test for saddles, left 12 within 0.5%, while one grain of the other transformed. On six, VASP's r²SCAN was within 3% of our DFT code's in the work of separation, and in the energy within 4%, or 0.003 J/m² for a twin of 0.02.", "geometry": {"relation": "The upper grain is the lower one turned by 180° about the boundary's normal.", "disorientation_deg": 60.7, "lower_grain's_directions": {"x": "[11-2]", "y": "[-11 13 1]"}, "r²SCAN_lattice_constants_A": [3.151, 3.151, 3.151], "in_series": ["symmetric tilt about [11-2], at 168.3° (the tilt angle, which is 0° on (1-10))"]}, "boundary_energy_J_m2": {"r²SCAN": 2.137, "PBEsol": 2.073, "RPBE": 1.899}, "work_of_separation_J_m2": {"r²SCAN": 4.37, "PBEsol": 4.7, "RPBE": 3.78}, "agreement": "The methods agree on the sign of the boundary's energy, and span 11% of r²SCAN's value. The methods agree on the sign of the work of separation, and span 21% of r²SCAN's value.", "r²SCAN_form": {"about": "A bond joins atoms within 3.8 Å. An atom is disturbed if its nearest shells, of twelve or more atoms, lie, as a root mean square, over a tenth of the shortest bond from their places in either grain. A hole's radius is the distance from its middle to the nearest nucleus. Counts are for one boundary.", "excess_volume_A3_per_A2": 0.26, "repeat_in_coincidence_cells": 1, "repeat's_area_A2": 69.1, "the_boundary's_plane_is": "no mirror or glide plane", "disturbed_atoms_per_nm2": 30.4, "net_bonds_missing_per_nm2": 14.5, "bonds_cut_in_separation_per_nm2": 55.0, "shortest_distances_A": {"bicrystal": {"Mo–Mo": 2.4}, "bulk": {"Mo–Mo": 2.73}}, "roomiest_hole's_radius_A": {"bicrystal": 2.18, "bulk": 1.76}}, "r²SCAN_sites": {"about": "The 12 most disturbed of the boundary's unlike sites, and then the bulk's.", "columns": ["element", "height_over_the_boundary_A", "in_each_repeat", "bonds", "shortest_bond_A", "mean_bond_A", "voronoi_volume_A3", "bader_charge_e"], "rows": [["Mo", 0.36, 1, 11, 2.4, 2.77, 15.0, -0.22], ["Mo", 0.48, 1, 12, 2.54, 2.84, 15.7, -0.13], ["Mo", 0.54, 1, 13, 2.64, 2.92, 17.0, 0.02], ["Mo", -0.7, 1, 12, 2.4, 2.85, 15.0, -0.21], ["Mo", 1.69, 1, 12, 2.4, 2.86, 15.1, -0.19], ["Mo", -0.76, 1, 12, 2.55, 2.85, 15.9, -0.11], ["Mo", -0.86, 1, 13, 2.66, 2.93, 17.0, 0.0], ["Mo", 0.57, 1, 15, 2.67, 3.04, 18.0, 0.14], ["Mo", -1.99, 1, 12, 2.4, 2.82, 15.0, -0.14], ["Mo", 0.78, 1, 15, 2.61, 3.07, 18.0, 0.11], ["Mo", 1.77, 1, 12, 2.55, 2.84, 15.6, -0.12], ["Mo", 1.09, 1, 13, 2.64, 2.97, 17.5, 0.03], ["Mo", "bulk", null, 14, 2.73, 2.91, 15.6, 0.0]]}, "r²SCAN_other_forms": [{"repeat_in_coincidence_cells": 1, "boundary_energy_J_m2": 2.159, "excess_volume_A3_per_A2": 0.27}, {"repeat_in_coincidence_cells": 1, "boundary_energy_J_m2": 2.166, "excess_volume_A3_per_A2": 0.25}], "r²SCAN_structure": {"about": "The relaxed bicrystal, in Cartesian Å. One boundary lies at z = 12.93, and the other at about 0.", "cell": [[7.718, 0.0, 0.0], [2.573, 8.958, 0.0], [0.0, 0.0, 25.854]], "atoms": ["Mo 2.02 0.39 0.36", "Mo 8.41 7.17 0.48", "Mo 4.55 4.90 0.54", "Mo 8.37 2.67 0.57", "Mo 4.68 0.53 0.78", "Mo 3.29 7.15 1.09", "Mo 7.20 4.91 1.69", "Mo 3.34 2.73 1.77", "Mo 7.15 0.54 1.90", "Mo 5.88 7.25 2.08", "Mo 2.07 5.04 2.29", "Mo 5.90 2.80 2.58", "Mo 2.03 0.62 2.83", "Mo 8.46 7.38 3.03", "Mo 4.59 5.16 3.23", "Mo 8.48 2.91 3.48", "Mo 4.61 0.70 3.70", "Mo 3.32 7.44 3.90", "Mo 7.18 5.23 4.20", "Mo 3.32 3.02 4.39", "Mo 7.19 0.80 4.61", "Mo 5.89 7.55 4.81", "Mo 2.04 5.33 5.05", "Mo 5.90 3.10 5.28", "Mo 2.03 0.88 5.52", "Mo 8.48 7.64 5.73", "Mo 4.60 5.42 5.96", "Mo 8.47 3.20 6.19", "Mo 4.61 0.98 6.41", "Mo 3.33 7.72 6.64", "Mo 7.17 5.50 6.88", "Mo 3.33 3.30 7.09", "Mo 7.18 1.09 7.33", "Mo 5.90 7.82 7.55", "Mo 2.03 5.60 7.77", "Mo 5.89 3.39 8.01", "Mo 2.04 1.17 8.23", "Mo 8.47 7.91 8.40", "Mo 4.62 5.71 8.70", "Mo 8.46 3.48 8.92", "Mo 4.61 1.26 9.15", "Mo 3.35 8.01 9.34", "Mo 7.16 5.77 9.58", "Mo 3.32 3.58 9.77", "Mo 7.17 1.39 10.05", "Mo 5.87 8.11 10.31", "Mo 2.05 5.88 10.47", "Mo 5.92 3.66 10.74", "Mo 2.02 1.42 10.91", "Mo 8.51 8.15 10.94", "Mo 4.58 6.10 11.49", "Mo 8.37 3.77 11.73", "Mo 4.59 1.62 11.97", "Mo 3.26 8.34 12.07", "Mo 7.18 6.09 12.17", "Mo 3.30 3.89 12.23", "Mo 8.27 8.57 13.29", "Mo 1.88 1.79 13.41", "Mo 5.74 4.06 13.47", "Mo 1.92 6.29 13.50", "Mo 5.62 8.43 13.71", "Mo 7.00 1.81 14.01", "Mo 3.09 4.05 14.61", "Mo 6.95 6.23 14.70", "Mo 3.14 8.42 14.83", "Mo 4.41 1.71 15.01", "Mo 8.22 3.92 15.22", "Mo 4.39 6.16 15.50", "Mo 8.26 8.34 15.76", "Mo 1.83 1.58 15.96", "Mo 5.70 3.80 16.16", "Mo 1.81 6.05 16.41", "Mo 5.68 8.26 16.63", "Mo 6.97 1.52 16.82", "Mo 3.11 3.72 17.13", "Mo 6.97 5.94 17.32", "Mo 3.10 8.16 17.53", "Mo 4.40 1.41 17.74", "Mo 8.25 3.63 17.97", "Mo 4.39 5.86 18.20", "Mo 8.26 8.07 18.45", "Mo 1.81 1.32 18.65", "Mo 5.69 3.53 18.89", "Mo 1.82 5.76 19.12", "Mo 5.68 7.97 19.34", "Mo 6.96 1.24 19.57", "Mo 3.12 3.45 19.80", "Mo 6.96 5.66 20.02", "Mo 3.11 7.87 20.26", "Mo 4.39 1.14 20.47", "Mo 8.26 3.36 20.70", "Mo 4.40 5.57 20.94", "Mo 8.25 7.79 21.16", "Mo 1.82 1.05 21.33", "Mo 5.67 3.25 21.63", "Mo 1.83 5.48 21.85", "Mo 5.68 7.70 22.08", "Mo 6.94 0.95 22.27", "Mo 3.13 3.18 22.51", "Mo 6.97 5.38 22.69", "Mo 3.12 7.57 22.97", "Mo 4.42 0.85 23.23", "Mo 8.24 3.08 23.40", "Mo 4.37 5.30 23.67", "Mo 8.27 7.54 23.83", "Mo 1.78 0.81 23.87", "Mo 5.71 2.86 24.42", "Mo 1.92 5.19 24.66", "Mo 5.70 7.34 24.89", "Mo 7.03 0.62 25.00", "Mo 3.11 2.87 25.09", "Mo 7.00 5.07 25.16"]}, "run_times": ["search for the boundary's low forms, on the learned potential NEP89 (in LAMMPS) and the learned potential PET-MAD, 2 runs: 443 to 509 s each on 16 vCPUs (AMD EPYC).", "r²SCAN relaxation of the bulk, in our DFT code (1 atoms): 12 s on 16 vCPUs (AMD EPYC).", "r²SCAN relaxation of one form of the boundary, with single points of it and of the perfect crystal, in our DFT code, 3 runs (108 to 114 atoms): 811 to 906 s each on 16 vCPUs (AMD EPYC).", "r²SCAN relaxation of one form of the boundary, with single points of it and of the perfect crystal, in our DFT code (218 atoms): 1,632 s on 32 vCPUs (Intel Xeon).", "r²SCAN single points of the bicrystal and the perfect crystal, in our DFT code, 3 runs (108 to 114 atoms): 1,637 to 2,031 s each on 32 vCPUs (AMD EPYC, Intel Xeon).", "search for the weakest cut, on the learned potential PET-MAD (112 atoms): 97 s on 16 vCPUs (AMD EPYC).", "r²SCAN relaxation and single point of the cleaved cell, in our DFT code, 2 runs (112 atoms): 1,279 to 1,525 s each on 32 vCPUs (AMD EPYC).", "PBEsol relaxation of the bulk, in our DFT code (1 atoms): 13 s on 16 vCPUs (AMD EPYC).", "PBEsol single points of the bicrystal and the perfect crystal, in our DFT code, in which at least one calculation stopped for want of memory: 941 s on 16 vCPUs (AMD EPYC).", "PBEsol single points of the bicrystal and the perfect crystal, in our DFT code (112 atoms): 1,089 s on 32 vCPUs (AMD EPYC).", "PBEsol single point of the cleaved cell, in our DFT code (112 atoms): 567 s on 32 vCPUs (AMD EPYC).", "RPBE relaxation of the bulk, in our DFT code (1 atoms): 13 s on 16 vCPUs (AMD EPYC).", "RPBE single points of the bicrystal and the perfect crystal, in our DFT code, in which at least one calculation stopped for want of memory: 1,036 s on 16 vCPUs (Intel Xeon).", "RPBE single points of the bicrystal and the perfect crystal, in our DFT code (112 atoms): 1,046 s on 32 vCPUs (AMD EPYC).", "RPBE single point of the cleaved cell, in our DFT code (112 atoms): 677 s on 32 vCPUs (AMD EPYC)."]}